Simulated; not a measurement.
{"formula": "BaPdPtSn2", "space_group": "P4/nmm", "property": "relaxed structure and formation energy", "method": {"name": "r²SCAN", "program": "our DFT code", "known_error": "On alloys and other crystals with few anions or none in our tests, it missed measured formation enthalpies by 0.05 eV per atom and volumes by 1.5% on average. Its competing phases and elements may have used any of our builds. Put on one zero, their energies agreed within 0.13 meV per atom in nine of ten, but about one magnetic run in fifty ended in another state."}, "notes": ["A learned potential took the relaxation's first steps, and DFT finished it. No distortion of lower symmetry was looked for, except any that an order of spins or orbitals brings, so the crystal may be unstable against one.", "The values with spin–orbit coupling rest on a further run, with no atom moved. All the others leave it out. In our tests on six compounds, our DFT code and VASP differed by 0.01 eV per atom on average in the coupling's effect on the formation energy.", "The hull is built from a list of measured and predicted phases of these elements, in the same method. Most of those were relaxed by a learned potential and then loosely by DFT, which in a few left the potential's cell as it was.", "In our tests the cohesive energies of 22 transition metals missed by 0.4 eV per atom on average, and a compound carries its elements' errors in proportion.", "The states at the Fermi level are averaged over about 0.1 eV.", "A label such as Sn1 counts that element's sites, in the structure's order.", "The formation energy is relative to bcc Ba, fcc Pd (ferromagnetic in r²SCAN, unlike the real metal; the moments lower that metal by about 10 meV per Pd atom), fcc Pt and grey Sn.", "Our list of phases has no other structure of this formula, so none was compared.", "r²SCAN puts grey tin, the reference for Sn, about 0.1 eV per atom too far below white tin, the metal (against the real difference in Mehl et al., arXiv:2010.07168). So a metal's formation energy can be about 0.1 eV too high for each Sn atom, as our fit to measured intermetallics also finds, with a wide scatter. That changes its energy above the hull only where elemental Sn is a competing phase."], "structure": {"origin_choice": 2, "cell": {"a": 4.802, "c": 10.542}, "sites": [["Ba", "2c", 0.25, 0.25, 0.2467], ["Pd", "2a", 0.75, 0.25, 0], ["Pt", "2c", 0.25, 0.25, 0.6249], ["Sn", "2b", 0.75, 0.25, 0.5], ["Sn", "2c", 0.25, 0.25, 0.8823]], "relaxed_in": "r²SCAN", "before_relaxation": {"source": "a guess, made by putting other elements into another crystal's structure, and relaxing or resizing it with learned potentials", "space_group": "P4/nmm", "origin_choice": 2, "cell": {"a": 4.787, "c": 10.651}, "sites": [["Ba", "2c", 0.25, 0.25, 0.2454], ["Pd", "2a", 0.75, 0.25, 0], ["Pt", "2c", 0.25, 0.25, 0.6243], ["Sn", "2b", 0.75, 0.25, 0.5], ["Sn", "2c", 0.25, 0.25, 0.8797]]}}, "values": {"formation_energy_eV_per_atom": -0.829, "energy_above_hull_meV_per_atom": 0, "cohesive_energy_eV_per_atom": 4.5, "band_gap_eV": 0.0, "states_at_fermi_level_per_eV_per_atom": 0.51, "unenhanced_sommerfeld_coefficient_mJ_per_K2_per_mol_of_atoms": 1.2, "density_g_per_cm3": 9.24, "volume_Å3_per_atom": 24.31, "magnetic_order": "none", "formation_energy_with_spin_orbit_eV_per_atom": -0.814, "band_gap_with_spin_orbit_eV": 0.0, "states_at_fermi_level_with_spin_orbit_per_eV_per_atom": 0.5, "dimensions_of_bonding": 3, "is_polar": false, "nearest_neighbours_Å": {"Pd–Sn": 2.7, "Pt–Sn": 2.71, "Ba–Pd": 3.54}, "neighbours": {"Ba": "4 Pd at 3.54 Å, 9 Sn (4 at 3.59, 4 at 3.66 and 1 at 3.84 Å) and 4 Pt at 3.66 Å", "Pd": "4 Sn at 2.70 Å, 4 Pd at 3.40 Å and 4 Ba at 3.54 Å", "Pt": "5 Sn (1 at 2.71 and 4 at 2.74 Å) and 4 Ba at 3.66 Å", "Sn1": "4 Pt at 2.74 Å, 4 Sn at 3.40 Å and 4 Ba at 3.59 Å", "Sn2": "4 Pd at 2.70 Å, 1 Pt at 2.71 Å and 5 Ba (4 at 3.66 and 1 at 3.84 Å)"}, "lowest_mixture_of_other_formulas": [{"formula": "Ba2PdPt3Sn4", "space_group": "P-4m2", "share_of_atoms": 0.667, "formation_energy_eV_per_atom": -0.848, "structure_is_from": "Alexandria"}, {"formula": "BaPd2Sn2", "space_group": "P2_1/m", "share_of_atoms": 0.333, "formation_energy_eV_per_atom": -0.752, "structure_is_from": "OQMD"}], "energy_above_that_mixture_meV_per_atom": -13}, "notes_on_the_results": {"notes": ["The relaxed crystal is itself among the listed phases, one built by analogy with a form of BaPtAuSn₂.", "No lower state came from starting with parallel spins."]}, "run_times": {"relaxation_and_ground_state": ["The learned potential PET-MAD, first guess at the structure, which DFT may not use (10 atoms): 17 s on 4 vCPUs (AMD EPYC).", "Our DFT code, r²SCAN single point, 5 runs (10 atoms): from 9 s (128 k-points, light settings) to 23 s (384 k-points) on 4 vCPUs (AMD EPYC), summing to 81 s.", "Our DFT code, r²SCAN relaxation, 2 runs (10 atoms): 12 s (192 k-points, 6 steps) and 17 s (384 k-points, 7 steps) on 16 vCPUs (AMD EPYC).", "Our DFT code, r²SCAN single point with band energies (10 atoms, 192 k-points, bands at 121 k-points): 18 s on 16 vCPUs (AMD EPYC).", "Our DFT code, r²SCAN single point with density of states (10 atoms, 72 k-points, 576-point k-mesh for the density of states): 22 s on 4 vCPUs (AMD EPYC).", "Our DFT code, r²SCAN+SOC single point with density of states (10 atoms, 72 k-points, 576-point k-mesh for the density of states): 20 s on 16 vCPUs (AMD EPYC).", "Together these used 26 vCPU-minutes."]}}